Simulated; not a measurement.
{"formula": "Rb2Ga2Sb2Se", "space_group": "C2/m", "property": "refractive index and optical absorption", "method": {"name": "r²SCAN+rVV10 by independent particles, moved to HSE06's gap, without excitons, local fields, phonons or spin–orbit coupling", "program": "dft", "known_error": "In our tests on 54 crystals with direct gaps over 1.2 eV, it missed the refractive index measured below the gap by 3% on average, while Abbe numbers were about a quarter too high, and absorption near the edge was often only half the measured."}, "notes": ["If p, d or f levels of Sb form a band edge, spin–orbit coupling mixes them, which can brighten a weak or forbidden transition, though not one that parity forbids, and can shrink the spread between polarisations.", "Coordinates of k are in the reciprocal axes of the conventional cell."], "caution": "The crystal's structure or ground state is in some doubt; see the notes after the results.", "structure": {"cell": {"a": 14.365, "b": 4.346, "c": 8.73, "beta": 122.19}, "sites": [["Rb", "4i", 0.4394, 0, 0.6717], ["Ga", "4i", 0.1888, 0, 0.0629], ["Sb", "4i", 0.1941, 0, 0.7532], ["Se", "2a", 0, 0, 0]], "relaxed_in": "r²SCAN+rVV10", "starting_structure": "a calculated one from the Alexandria database"}, "values": {"refractive_index_at_long_wavelengths": 3.03, "electronic_permittivity": 9.2, "refractive_index_at_589_nm": 3.31, "refractive_index_at_589_nm_by_polarisation": {"along b": 3.26, "nearly perpendicular to the ab plane": 3.14, "at 6° from a": 3.56}, "birefringence_at_long_wavelengths": 0.403, "birefringence_at_589_nm": 0.423, "abbe_number": null, "onset_of_direct_absorption_at_1_per_μm_eV": 0.87, "onset_above_band_gap_eV": 0.34, "onset_of_direct_absorption_at_10_per_μm_eV": 1.73, "direct_absorption_at_589_nm_per_μm": 21, "efficiency_of_an_ideal_solar_cell_0.5_μm_thick_by_direct_absorption_percent": 11.2}, "ground_state": {"method": "r²SCAN+rVV10", "program": "dft", "energy_above_hull_meV_per_atom": 58, "magnetic_order": "none"}, "notes_on_the_results": {"notes": ["Every transition is moved up by 0.31 eV, which makes the least direct gap 0.80 eV, as in HSE06. The band gap in HSE06 is 0.53 eV, and without phonons nothing is absorbed between the two.", "The transition across r²SCAN+rVV10's least direct gap, at a point near k = (0.63, 0, −0.66), is weak: its Kane energy 2|p|²/m is 0.21 eV, as a mean over polarisations. The first transition at that point whose mean Kane energy is 1 eV or more lies 1.89 eV higher.", "Some polarisation reaches 1 per μm at 0.80 eV, and at 1.51 eV all of them do, a spread of 0.71 eV. The first polarisation lies along b and the last at 10° from a, 90° apart. In between, the strongest absorption falls back to 0.78 per μm, at 1.17 eV.", "Up to 8 eV, the mean ε₂, smoothed by 0.1 eV, has peaks of 9.8 at 2.9 eV and 12 at 4.9 eV.", "Light of 589 nm lies above the direct gap, so the index there is the real part of a complex one, which we haven't tested and which can change fast with the wavelength. The mean index doesn't rise from 656 nm to 486, where it is 3.56 and 3.20, so it has no Abbe number.", "Sunlight (AM1.5G) offers 65.8 mA/cm² above the band gap of 0.53 eV, of which a film 500 nm thick on a mirror, with no reflection at its front, absorbs 46.8 by direct transitions. With only the radiative loss of a perfect absorber with that gap, a film's efficiency would be 11.2%.", "Spin–orbit coupling, which is left out, narrows the band gap by 0.09 eV, but hardly changes the least direct one.", "The onsets share the error of HSE06's gap. In our tests on 27 semiconductors to which it gave under 1 eV, HSE06 missed the measured gap by 0.2 eV on average.", "The remaining notes are on the crystal's structure and ground state.", "In r²SCAN+rVV10, a gap as narrow as this crystal's is often half the real one, or less."]}, "run_times": {"this_property": ["HSE06 single point with band energies, 3 runs (7 atoms, 72 k-points): from 18 s (bands at 14 k-points) to 36 s (bands at 13 k-points) on 16 vCPUs (Intel Xeon), summing to 83 s.", "r²SCAN+rVV10 single point with independent-particle optics (7 atoms, 144 k-points, 86 bands, k·p interpolation between the k-points): 79 s on 4 vCPUs (Intel Xeon).", "r²SCAN+rVV10 single point with independent-particle optics (7 atoms, 144 k-points, 1 k-point for the optics, 10 empty bands): 41 s on 4 vCPUs (Intel Xeon).", "Together these used 30 vCPU-minutes."]}}